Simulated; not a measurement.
{"formula": "CuInO2", "space_group": "R-3m", "property": "self-trapping of a carrier as a small polaron", "of": {"carrier": "hole"}, "method": {"name": "r²SCAN supercell at one k-point, searched from several distortions in PBEsol, with the carrier's self-interaction avoided by taking its energy from an orbital of the distorted, neutral cell and its forces from a run with a twentieth of it", "program": "VASP 6.6.1, with our DFT code for the permittivities", "known_error": "In 34 cases in oxides and halides, of which only three were free holes, it agreed with measurement on whether a carrier traps itself."}, "notes": ["A starting distortion around a single atom was calculated for Cu and O, and for no other element.", "The remaining notes are on the crystal's structure and ground state.", "r²SCAN binds monovalent Cu in oxides too weakly against divalent Cu and the metal, by about 0.1 eV for each Cu atom in our test against measurement. So it makes Cu₂O unstable against CuO and Cu, though the real one is stable.", "r²SCAN puts Cu's and Ag's filled d levels too high, so such a compound's gap is typically 0.8 to 1.5 eV too narrow, and can close."], "structure": {"cell": {"a": 3.307, "c": 17.318}, "sites": [["Cu", "3a", 0, 0, 0], ["In", "3b", 0, 0, 0.5], ["O", "6c", 0, 0, 0.1056]], "relaxed_in": "r²SCAN", "starting_structure": "a measured one from the Crystallography Open Database"}, "values": {"trapping_energy_eV": 0.0}, "ground_state": {"method": "r²SCAN", "program": "our DFT code", "energy_above_hull_meV_per_atom": 21, "magnetic_order": "none"}, "notes_on_the_results": {"notes": ["The supercell has 64 atoms, and its images lie 9.6 Å apart. In that cell, at one mean-value k-point, away from Γ, VASP relaxed four starting distortions with PBEsol, in which none bound the hole, and then the likeliest of them with r²SCAN. In r²SCAN, at that k-point, the undistorted cell's highest filled orbital is 90% on Cu and 10% on O, counting only what lies within spheres about the atoms.", "No self-trapped hole was found. From the likeliest starting structure it spread too far to count as localised in both functionals, even when the forces that it exerts on the atoms were artificially increased. So the trapping energy is given as 0. A large polaron, wider than the cell, isn't ruled out."]}, "run_times": {"this_property": ["Our DFT code, r²SCAN single point (4 atoms, 196 k-points): 5 s on 4 vCPUs (AMD EPYC).", "Our DFT code, r²SCAN DFPT Γ-point phonons, permittivity and Born charges with their ground state (4 atoms, 500 k-points, further k-points of its own for the field's response): 23 s on 16 vCPUs (AMD EPYC)."]}}